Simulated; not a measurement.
{"formula": "Cd2MnSbO6", "space_group": "C2/m", "property": "Mössbauer parameters", "of": {"nucleus": "121Sb"}, "method": {"name": "r²SCAN", "program": "dft", "known_error": "In our tests its isomer shifts missed 16 measured ones by 0.5 mm/s on average, and its quadrupole couplings missed 83 measured ones of various elements, three of them Sb's, by 10% in the median."}, "notes": ["The parameters are for atoms at rest. Velocities are for the γ ray of 37.13 keV. They are calculated without the U, on the structure and in the magnetic order that r²SCAN+U gave. The coupling is eQVzz, for the ground level's tabulated quadrupole moment Q of −543 mb (Stone, IAEA, INDC(NDS)-0833, 2021).", "The hyperfine field rests on the calculated magnetic order, leaves out its orbital and dipolar parts, and isn't given as a value. At Sb in Pd₂MnSb it was 15% too large (Phys. Rev. C 13, OSTI 7362589).", "The isomer shift is against InSb, from the density at the nucleus by a straight line that is fitted to the measured shifts of 16 sites. In our tests that line put InSb itself at +0.47 mm/s, and not at zero. How well it ranks similar crystals hasn't been tested.", "Spin–orbit coupling is left out, which can move the gradients at and beside Sb. In our tests it moved some heavy elements' by next to nothing, and Bi's in Bi₂Se₃ by over half.", "The gradients are those of the magnetic state, whose order, uneven filling of the orbitals or slight distortion can give a site a gradient or an asymmetry that the structure's symmetry forbids.", "The remaining notes are on the crystal's structure and ground state.", "In our tests on oxides, the gap in r²SCAN with a U missed measured ones by 0.5 eV on average, and was about as often too wide as too narrow.", "r²SCAN+U can choose the wrong magnetic order, or give one to a crystal that really has none."], "caution": "The crystal's structure or ground state is in some doubt; see the notes after the results.", "structure": {"cell": {"a": 9.587, "b": 5.433, "c": 5.298, "beta": 121.87}, "sites": [["Cd", "4i", 0.2525, 0, 0.7781], ["Mn", "2a", 0, 0, 0], ["Sb", "2d", 0, 0.5, 0.5], ["O", "4i", 0.2703, 0, 0.3899], ["O", "8j", 0.0658, 0.2456, 0.8188]], "relaxed_in": "r²SCAN+U (U = 1.7 eV on Mn)", "starting_structure": "a calculated one from the Alexandria database"}, "values": {"sites": {"Sb": {"isomer_shift_mm_per_s": 7.78, "quadrupole_coupling_mm_per_s": 5.25, "Vzz_1e21_V_per_m2": -12.0, "asymmetry": 0.05, "Vzz_axis": "towards a neighbouring O", "contact_hyperfine_field_T": null}}}, "ground_state": {"method": "r²SCAN+U", "program": "dft", "energy_above_hull_meV_per_atom": 34, "magnetic_order": "antiferromagnetic"}, "notes_on_the_results": {"notes": ["At Sb the calculation gives a contact hyperfine field of zero.", "By Löwdin's projections, Sb's valence shell holds 1.01 s and 1.85 p electrons, of which the p orbital along the axis of Vzz holds 0.62 electrons, and the two across it 0.62 each on average. These counts move charge from anions to cations, so they compare only between sites with like neighbours, and to about 0.03 electron. In our tests an imbalance of under 0.2 electron followed the gradient poorly. In a few test crystals an s electron was worth about −19 mm/s of shift, and a p electron +1.", "The remaining notes are on the crystal's structure and ground state.", "The electrons with a U may settle in several states, and this is the lowest that a search found in this cell."]}, "run_times": {"this_property": ["r²SCAN single point (20 atoms, 50 k-points, spin-polarised): 59 s on 4 vCPUs (Intel Xeon).", "r²SCAN single point, 2 runs (20 atoms, 192 k-points, spin-polarised): 18 to 63 s each on 16 vCPUs.", "r²SCAN single point with electric field gradients (20 atoms, 192 k-points, spin-polarised): 57 s on 16 vCPUs (Intel Xeon).", "Together these used 41 vCPU-minutes."]}}